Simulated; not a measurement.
{"material": "Bi(0001) on TiO₂(100) (rutile structure)", "family": "metal films on oxides and halides", "design": {"metal": "Bi(0001)", "substrate": "TiO2(100)"}, "interface": "Bi(0001) on TiO₂(100) (rutile structure)", "metal_structure": "α-arsenic", "model": "A clean film on a clean face, at 0 K. It is strained to a common cell with at least six of its atoms to a layer, and never to a smaller one or a multiple of that, even where the two lattices match, so it usually meets the face at many different sites. The work of adhesion is the work to part them, or twice the metal's surface energy if that is less. The contact angle follows from it by the Young–Dupré equation.", "method": "r²SCAN+rVV10 with PAW, in the DFT code. The film was then moved to a slab of eight layers, relaxed beforehand in the face's smallest cell. The work to part, the DFT structure and the distances are on those eight layers, and the ceramic's surface energy is on four. Each material's crystal, the ceramic's surface energy, the metal's and an insulator's band edges were calculated once beforehand, and aren't among this design's timed runs. The crystals and edges are from the DFT code, and a surface energy whose method isn't given above is from the DFT code.", "check_against_measurements": {"summary": "The work of adhesion was compared with published wetting, mostly read at second hand (Harding 1970, Ogino 1973, Li 1992, Gladkikh 2015, and others). Nearly all is of liquid drops, whose works were divided by 0.78, the median ratio of the liquids' measured tensions to the calculated surface energies. On 46 pairs, changes were 0.73 J/m² off, against 0.84 for predicting none, but changes of substrate alone were no better than predicting none, and Fe, Co and Ni on silica came out about 1 J/m² too low. So the least change is supported only for a change of metal. A single contact angle, fitted to all pairs, does better, at 0.60. Pairs that reacted in the laboratory were left out, though some are allowed here, such as Ti on MgO. The angle was not scored, and the height and the barrier are unchecked. Three pairs that were found later, on Y₂O₃ and BaTiO₃, were missed by 0.4 to 0.6 J/m², and leave those figures nearly as they are. Only 16 of the listed crystals were compared, so the rest are unchecked, as are films of Sb, Bi and compounds.", "properties": {"work of adhesion": {"bar": "missed, with an error in a change of 0.73 J/m² where at most 0.45 was allowed, and 73% of signs right where 80% were needed", "least_change_taken_as_resolved": "0.8 J/m²"}}, "failed": {"a work of adhesion's change between two substrates": "an error in a change of 0.68 J/m², against a bar of 0.45 and 0.60 for predicting no change"}}, "warnings": ["There is no Hubbard U, and no spin unless the metal is a magnet, so electrons that pass to the oxide's cations are poorly described.", "There is no spin–orbit coupling, which weakens the bonds of metallic bismuth, and lowers the conduction edge of a compound of lead or bismuth."], "caution": "Some of these results are doubtful; see the notes after them.", "work_of_adhesion_J_per_m2": 0.31, "work_to_part_J_per_m2": 0.31, "work_to_part_before_sides_relax_J_per_m2": null, "work_to_part_by_PET_MAD_J_per_m2": null, "given_back_as_sides_relax_J_per_m2": null, "contact_angle_degrees": 90, "metal_surface_energy_J_per_m2": 0.31, "ceramic_surface_energy_mean_of_both_faces_J_per_m2": 1.16, "first_layer_above_highest_ceramic_atom_angstrom": 2.67, "first_layer_to_nearest_ceramic_atom": {"Bi–O": {"least_angstrom": 2.8, "mean_angstrom": 3.21, "film_atoms": 6, "film_atoms_near_the_least": 3, "near_means_within_angstrom": 0.35}, "Bi–Ti": {"least_angstrom": 3.82, "mean_angstrom": 3.99, "film_atoms": 6, "film_atoms_near_the_least": 6, "near_means_within_angstrom": 0.35}}, "in_the_top_angstrom_of_a_cell_of_the_bare_face": "1 O and 1 Ti", "area_angstrom2": 108.2, "film_principal_strains": [0.0139, 0.0053], "angle_as_laid_between_film_shortest_in_plane_bond_and_face_shortest_repeat_degrees": 30.2, "k_mesh": [6, 1, 1], "electron_barrier_with_HSE06_edges_eV": null, "ceramic_HSE06_gap_on_its_mesh_eV": 3.39, "barrier_range_over_the_middle_atoms_eV": null, "barrier_definition": "The bulk's HSE06 conduction edge, lined up on the electrostatic potential at the slab's middle atoms, less the slab's r²SCAN+rVV10 Fermi level. The range is the span of those atoms' line-ups. That span is between single sites of a thin, relaxed slab, and isn't the mean's error. In 173 test designs the innermost atoms alone moved the mean by at most about 0.25 eV.", "bulk_HSE06_and_r2SCAN_edges_seconds_on_16_CPUs": 7, "crystals": ["Bi is indexed in R-3m, with a = 4.521 Å, c = 12.034 Å, as DFT relaxed it. It started from the Crystallography Open Database's entry 9009658, which PET-MAD relaxed first."], "structure_relaxed_by_PET_MAD": {"cell_angstrom": [[-4.583, 0.0, 0.0], [0.0, -23.615, 0.0], [0.0, 0.0, 32.459]], "elements": ["O", "O", "O", "O", "O", "O", "O", "O", "Ti", "Ti", "Ti", "Ti", "Ti", "Ti", "Ti", "Ti", "O", "O", "O", "O", "O", "O", "O", "O", "O", "O", "O", "O", "O", "O", "O", "O", "Ti", "Ti", "Ti", "Ti", "Ti", "Ti", "Ti", "Ti", "O", "O", "O", "O", "O", "O", "O", "O", "O", "O", "O", "O", "O", "O", "O", "O", "Ti", "Ti", "Ti", "Ti", "Ti", "Ti", "Ti", "Ti", "O", "O", "O", "O", "O", "O", "O", "O", "O", "O", "O", "O", "O", "O", "O", "O", "Ti", "Ti", "Ti", "Ti", "Ti", "Ti", "Ti", "Ti", "O", "O", "O", "O", "O", "O", "O", "O", "Bi", "Bi", "Bi", "Bi", "Bi", "Bi", "Bi", "Bi", "Bi", "Bi", "Bi", "Bi", "Bi", "Bi", "Bi", "Bi", "Bi", "Bi", "Bi", "Bi", "Bi", "Bi", "Bi", "Bi", "Bi", "Bi", "Bi", "Bi", "Bi", "Bi", "Bi", "Bi", "Bi", "Bi", "Bi", "Bi"], "positions_angstrom": [[-2.968, -20.663, 5.5], [-2.968, -17.711, 5.5], [-2.968, -14.759, 5.5], [-2.968, -11.807, 5.5], [-2.968, -8.856, 5.5], [-2.968, -5.904, 5.5], [-2.968, -2.952, 5.5], [-2.968, 0.0, 5.5], [-2.47, -19.186, 6.474], [-2.47, -16.235, 6.474], [-2.47, -13.283, 6.474], [-2.47, -10.331, 6.474], [-2.47, -7.379, 6.474], [-2.47, -4.427, 6.474], [-2.47, -1.476, 6.474], [-2.47, -22.138, 6.474], [-1.281, -20.663, 7.274], [-1.281, -17.712, 7.274], [-1.281, -14.76, 7.274], [-1.281, -11.808, 7.274], [-1.281, -8.856, 7.274], [-1.281, -5.904, 7.274], [-1.281, -2.952, 7.274], [-1.281, -0.001, 7.274], [-3.66, -19.187, 7.854], [-3.66, -16.235, 7.854], [-3.66, -13.283, 7.854], [-3.66, -10.331, 7.854], [-3.66, -7.38, 7.854], [-3.66, -4.428, 7.854], [-3.66, -1.476, 7.854], [-3.66, -22.139, 7.854], [-0.134, -20.662, 8.718], [-0.134, -17.71, 8.718], [-0.134, -14.758, 8.718], [-0.134, -11.806, 8.718], [-0.134, -8.855, 8.718], [-0.134, -5.903, 8.718], [-0.134, -2.951, 8.718], [-0.134, -23.614, 8.718], [-0.897, -19.187, 9.639], [-0.897, -16.235, 9.639], [-0.897, -13.283, 9.639], [-0.897, -10.331, 9.639], [-0.897, -7.38, 9.639], [-0.897, -4.428, 9.639], [-0.897, -1.476, 9.639], [-0.897, -22.139, 9.639], [-3.185, -20.662, 10.203], [-3.187, -17.712, 10.203], [-3.187, -14.758, 10.202], [-3.183, -11.807, 10.201], [-3.187, -8.857, 10.203], [-3.187, -5.902, 10.203], [-3.184, -2.951, 10.203], [-3.186, 0.0, 10.204], [-2.398, -19.185, 11.079], [-2.402, -16.234, 11.069], [-2.398, -13.277, 11.075], [-2.398, -10.331, 11.076], [-2.402, -7.376, 11.07], [-2.398, -4.423, 11.078], [-2.4, -1.475, 11.075], [-2.402, -22.134, 11.074], [-1.329, -20.661, 11.969], [-1.327, -17.712, 11.96], [-1.328, -14.755, 11.957], [-1.329, -11.807, 11.976], [-1.328, -8.859, 11.957], [-1.328, -5.9, 11.959], [-1.329, -2.951, 11.972], [-1.33, 0.001, 11.964], [-3.522, -19.187, 12.564], [-3.518, -16.235, 12.561], [-3.525, -13.279, 12.56], [-3.524, -10.334, 12.562], [-3.517, -7.379, 12.562], [-3.523, -4.425, 12.563], [-3.525, -1.476, 12.562], [-3.524, -22.136, 12.562], [-0.138, -20.661, 13.331], [-0.133, -17.714, 13.315], [-0.127, -14.752, 13.302], [-0.139, -11.808, 13.344], [-0.128, -8.863, 13.304], [-0.132, -5.898, 13.311], [-0.139, -2.953, 13.336], [-0.13, -0.0, 13.31], [-0.613, -19.178, 14.352], [-0.62, -16.23, 14.333], [-0.607, -13.292, 14.356], [-0.606, -10.318, 14.358], [-0.624, -7.38, 14.33], [-0.611, -4.434, 14.354], [-0.612, -1.47, 14.354], [-0.613, -22.138, 14.351], [-5.244, -23.463, 17.207], [-2.928, -19.532, 17.106], [-5.253, -15.569, 17.181], [-2.948, -11.632, 17.152], [-5.253, -7.714, 17.19], [-2.936, -27.358, 17.127], [-2.949, -24.782, 18.77], [-5.225, -20.796, 18.711], [-2.957, -16.922, 18.727], [-5.241, -12.925, 18.732], [-2.957, -9.032, 18.768], [-5.232, -28.662, 18.703], [-5.236, -26.037, 21.335], [-2.944, -22.101, 21.335], [-5.236, -18.166, 21.335], [-2.944, -14.23, 21.335], [-5.236, -10.294, 21.335], [-2.944, -6.358, 21.335], [-5.236, -23.413, 22.948], [-2.944, -19.477, 22.948], [-5.236, -15.542, 22.948], [-2.944, -11.606, 22.948], [-5.236, -7.67, 22.948], [-2.944, -27.349, 22.948], [-2.944, -24.725, 25.346], [-5.236, -20.789, 25.346], [-2.944, -16.854, 25.346], [-5.236, -12.918, 25.346], [-2.944, -8.982, 25.346], [-5.236, -28.661, 25.346], [-5.236, -26.037, 26.959], [-2.944, -22.101, 26.959], [-5.236, -18.166, 26.959], [-2.944, -14.23, 26.959], [-5.236, -10.294, 26.959], [-2.944, -6.358, 26.959]]}, "structure_relaxed_by_DFT": {"cell_angstrom": [[-4.583, 0.0, 0.0], [0.0, -23.615, 0.0], [0.0, 0.0, 41.58]], "elements": ["O", "O", "O", "O", "O", "O", "O", "O", "Ti", "Ti", "Ti", "Ti", "Ti", "Ti", "Ti", "Ti", "O", "O", "O", "O", "O", "O", "O", "O", "O", "O", "O", "O", "O", "O", "O", "O", "Ti", "Ti", "Ti", "Ti", "Ti", "Ti", "Ti", "Ti", "O", "O", "O", "O", "O", "O", "O", "O", "O", "O", "O", "O", "O", "O", "O", "O", "Ti", "Ti", "Ti", "Ti", "Ti", "Ti", "Ti", "Ti", "O", "O", "O", "O", "O", "O", "O", "O", "O", "O", "O", "O", "O", "O", "O", "O", "Ti", "Ti", "Ti", "Ti", "Ti", "Ti", "Ti", "Ti", "O", "O", "O", "O", "O", "O", "O", "O", "O", "O", "O", "O", "O", "O", "O", "O", "Ti", "Ti", "Ti", "Ti", "Ti", "Ti", "Ti", "Ti", "O", "O", "O", "O", "O", "O", "O", "O", "O", "O", "O", "O", "O", "O", "O", "O", "Ti", "Ti", "Ti", "Ti", "Ti", "Ti", "Ti", "Ti", "O", "O", "O", "O", "O", "O", "O", "O", "O", "O", "O", "O", "O", "O", "O", "O", "Ti", "Ti", "Ti", "Ti", "Ti", "Ti", "Ti", "Ti", "O", "O", "O", "O", "O", "O", "O", "O", "O", "O", "O", "O", "O", "O", "O", "O", "Ti", "Ti", "Ti", "Ti", "Ti", "Ti", "Ti", "Ti", "O", "O", "O", "O", "O", "O", "O", "O", "Bi", "Bi", "Bi", "Bi", "Bi", "Bi", "Bi", "Bi", "Bi", "Bi", "Bi", "Bi", "Bi", "Bi", "Bi", "Bi", "Bi", "Bi", "Bi", "Bi", "Bi", "Bi", "Bi", "Bi", "Bi", "Bi", "Bi", "Bi", "Bi", "Bi", "Bi", "Bi", "Bi", "Bi", "Bi", "Bi"], "positions_angstrom": [[-2.826, -20.6, 5.717], [-2.826, -17.648, 5.717], [-2.825, -14.696, 5.717], [-2.826, -11.744, 5.717], [-2.825, -8.792, 5.717], [-2.826, -5.84, 5.717], [-2.826, -2.889, 5.717], [-2.826, 0.063, 5.717], [-2.325, -19.124, 6.692], [-2.325, -16.172, 6.692], [-2.325, -13.22, 6.692], [-2.325, -10.268, 6.692], [-2.325, -7.316, 6.692], [-2.325, -4.364, 6.692], [-2.325, -1.413, 6.692], [-2.325, 1.539, 6.692], [-1.13, -20.6, 7.476], [-1.13, -17.648, 7.476], [-1.13, -14.696, 7.476], [-1.13, -11.744, 7.476], [-1.13, -8.792, 7.476], [-1.13, -5.84, 7.476], [-1.13, -2.889, 7.476], [-1.13, 0.063, 7.476], [-3.568, -19.124, 17.264], [-3.566, -16.172, 17.267], [-3.567, -13.22, 17.265], [-3.567, -10.268, 17.265], [-3.566, -7.316, 17.267], [-3.568, -4.364, 17.265], [-3.567, -1.413, 17.266], [-3.567, 1.54, 17.266], [0.04, -20.599, 18.116], [0.041, -17.648, 18.115], [0.043, -14.694, 18.116], [0.04, -11.743, 18.117], [0.042, -8.794, 18.117], [0.041, -5.839, 18.115], [0.04, -2.888, 18.115], [0.042, 0.064, 18.117], [-0.783, -19.124, 19.046], [-0.782, -16.172, 19.043], [-0.782, -13.218, 19.047], [-0.781, -10.27, 19.048], [-0.782, -7.316, 19.044], [-0.783, -4.363, 19.046], [-0.782, -1.413, 19.045], [-0.782, 1.54, 19.045], [-3.078, -20.597, 19.584], [-3.08, -17.652, 19.584], [-3.08, -14.691, 19.584], [-3.074, -11.743, 19.585], [-3.079, -8.797, 19.585], [-3.08, -5.836, 19.585], [-3.077, -2.89, 19.584], [-3.079, 0.064, 19.583], [-2.247, -19.125, 20.45], [-2.252, -16.172, 20.434], [-2.246, -13.215, 20.448], [-2.247, -10.272, 20.451], [-2.253, -7.316, 20.434], [-2.246, -4.361, 20.448], [-2.25, -1.415, 20.443], [-2.251, 1.542, 20.441], [-1.206, -20.601, 21.342], [-1.205, -17.648, 21.332], [-1.205, -14.694, 21.327], [-1.205, -11.744, 21.354], [-1.206, -8.795, 21.332], [-1.205, -5.839, 21.329], [-1.206, -2.885, 21.344], [-1.207, 0.063, 21.331], [-3.401, -19.127, 21.934], [-3.394, -16.173, 21.919], [-3.402, -13.215, 21.93], [-3.404, -10.273, 21.931], [-3.393, -7.316, 21.919], [-3.4, -4.36, 21.934], [-3.402, -1.414, 21.923], [-3.4, 1.541, 21.923], [-0.001, -20.597, 22.705], [0.006, -17.655, 22.683], [0.018, -14.689, 22.662], [-0.004, -11.745, 22.727], [0.015, -8.8, 22.669], [0.009, -5.83, 22.674], [-0.002, -2.889, 22.711], [0.018, 0.062, 22.665], [-0.508, -19.118, 23.706], [-0.477, -16.169, 23.691], [-0.492, -13.239, 23.711], [-0.49, -10.252, 23.718], [-0.476, -7.315, 23.69], [-0.51, -4.372, 23.702], [-0.478, -1.4, 23.713], [-0.48, 1.53, 23.707], [-3.58, -19.123, 12.664], [-3.58, -16.172, 12.664], [-3.579, -13.22, 12.664], [-3.579, -10.268, 12.664], [-3.58, -7.316, 12.664], [-3.58, -4.364, 12.664], [-3.58, -1.412, 12.664], [-3.58, 1.539, 12.664], [0.043, -20.599, 13.536], [0.043, -17.647, 13.536], [0.043, -14.695, 13.537], [0.043, -11.743, 13.536], [0.043, -8.792, 13.537], [0.043, -5.84, 13.536], [0.043, -2.888, 13.535], [0.043, 0.064, 13.537], [-0.809, -19.123, 14.447], [-0.809, -16.171, 14.447], [-0.809, -13.22, 14.447], [-0.809, -10.268, 14.447], [-0.809, -7.316, 14.448], [-0.809, -4.364, 14.447], [-0.809, -1.412, 14.447], [-0.809, 1.539, 14.447], [-3.1, -20.6, 14.963], [-3.1, -17.647, 14.963], [-3.1, -14.696, 14.963], [-3.099, -11.744, 14.963], [-3.1, -8.792, 14.964], [-3.1, -5.841, 14.964], [-3.1, -2.888, 14.963], [-3.1, 0.064, 14.963], [-2.241, -19.123, 15.841], [-2.239, -16.17, 15.844], [-2.24, -13.219, 15.843], [-2.24, -10.267, 15.843], [-2.24, -7.316, 15.844], [-2.241, -4.364, 15.842], [-2.24, -1.412, 15.843], [-2.24, 1.54, 15.844], [-1.285, -20.599, 16.746], [-1.284, -17.648, 16.745], [-1.284, -14.695, 16.746], [-1.284, -11.744, 16.746], [-1.284, -8.793, 16.746], [-1.284, -5.84, 16.746], [-1.284, -2.888, 16.745], [-1.284, 0.064, 16.746], [-3.517, -19.124, 8.076], [-3.517, -16.172, 8.076], [-3.517, -13.22, 8.076], [-3.517, -10.268, 8.076], [-3.517, -7.316, 8.076], [-3.517, -4.364, 8.076], [-3.517, -1.413, 8.076], [-3.517, 1.539, 8.076], [0.014, -20.6, 8.932], [0.014, -17.648, 8.932], [0.014, -14.696, 8.932], [0.014, -11.744, 8.933], [0.014, -8.792, 8.933], [0.014, -5.84, 8.933], [0.014, -2.888, 8.933], [0.014, 0.063, 8.932], [-0.804, -19.124, 9.824], [-0.804, -16.172, 9.824], [-0.804, -13.22, 9.824], [-0.804, -10.268, 9.824], [-0.804, -7.316, 9.824], [-0.804, -4.364, 9.824], [-0.804, -1.413, 9.824], [-0.804, 1.539, 9.824], [-3.086, -20.599, 10.368], [-3.086, -17.647, 10.368], [-3.086, -14.696, 10.368], [-3.086, -11.744, 10.368], [-3.086, -8.792, 10.368], [-3.086, -5.84, 10.368], [-3.086, -2.888, 10.368], [-3.086, 0.063, 10.368], [-2.258, -19.124, 11.263], [-2.258, -16.172, 11.264], [-2.258, -13.22, 11.264], [-2.258, -10.268, 11.264], [-2.258, -7.316, 11.264], [-2.258, -4.364, 11.263], [-2.258, -1.412, 11.264], [-2.258, 1.539, 11.264], [-1.281, -20.599, 12.144], [-1.281, -17.648, 12.144], [-1.281, -14.696, 12.144], [-1.281, -11.744, 12.144], [-1.281, -8.792, 12.144], [-1.281, -5.84, 12.144], [-1.281, -2.888, 12.144], [-1.281, 0.063, 12.144], [-5.268, -23.431, 26.421], [-2.912, -19.514, 26.329], [-5.285, -15.528, 26.44], [-2.936, -11.62, 26.355], [-5.288, -7.706, 26.453], [-2.917, -27.355, 26.329], [-2.972, -24.774, 28.007], [-5.21, -20.775, 27.97], [-2.988, -16.912, 27.992], [-5.234, -12.874, 28.0], [-2.994, -9.046, 28.036], [-5.216, -28.632, 27.959], [-5.223, -26.047, 30.457], [-2.931, -22.112, 30.457], [-5.223, -18.176, 30.457], [-2.931, -14.24, 30.457], [-5.223, -10.304, 30.457], [-2.931, -6.368, 30.457], [-5.223, -23.424, 32.07], [-2.931, -19.488, 32.07], [-5.223, -15.552, 32.07], [-2.931, -11.616, 32.07], [-5.223, -7.68, 32.07], [-2.931, -27.359, 32.07], [-2.931, -24.736, 34.468], [-5.223, -20.8, 34.468], [-2.931, -16.864, 34.468], [-5.223, -12.928, 34.468], [-2.931, -8.992, 34.468], [-5.223, -28.671, 34.468], [-5.223, -26.047, 36.081], [-2.931, -22.112, 36.081], [-5.223, -18.176, 36.081], [-2.931, -14.24, 36.081], [-5.223, -10.304, 36.081], [-2.931, -6.368, 36.081]]}, "notes_on_the_results": {"warnings": ["The energies of rutile's (100) slabs converge slowly with their thickness, and no thicker one was tried under this film."], "why_null": "work_to_part_before_sides_relax_J_per_m2, work_to_part_by_PET_MAD_J_per_m2 and given_back_as_sides_relax_J_per_m2 weren't calculated for the slabs that give the work to part. Values of electron_barrier_with_HSE06_edges_eV and barrier_range_over_the_middle_atoms_eV that aren't known to be sound are left out."}, "run_times": ["search of a film's placings with PET-MAD (132 atoms): 101 s on 16 vCPUs (AMD EPYC).", "r²SCAN+rVV10 relaxation of a slab, 5 runs (36 to 132 atoms): 25 to 279 s each on 16 vCPUs (AMD EPYC).", "r²SCAN+rVV10 relaxation of a joined cell (228 atoms): 1,197 s on 32 vCPUs (Intel Xeon).", "r²SCAN+rVV10 relaxation of a bare slab, 2 runs (192 atoms): 58 to 133 s each on 32 vCPUs (AMD EPYC).", "r²SCAN+rVV10 relaxation of a bare film in the DFT code, 2 runs (36 atoms): 55 to 59 s each on 16 vCPUs (AMD EPYC, Intel Xeon)."]}